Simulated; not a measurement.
{"formula": "TlVAsI6", "space_group": "P312", "property": "effective masses", "method": {"name": "r²SCAN+U+rVV10 without spin–orbit coupling or phonons, as the bare bands' conductivity masses, averaged over each edge's carriers at 300 K", "program": "The DFT code and BoltzTraP2 26.3.1"}, "notes": ["A carrier's mass is the harmonic mean over directions.", "The distance to the next band is the least at one k-point, among the states within 0.1 eV of the edge.", "The masses are averaged over magnetic domains.", "Spin–orbit coupling on its heavy atoms can change the masses markedly.", "The moments are held in their order, which a real crystal may have lost at 300 K. Another order, even of nearly the same energy, can halve or double a heavy mass.", "These masses can depend strongly on the U, and with the same U two codes differed by a quarter in one of our tests. Real carriers in such a crystal may hop as small polarons, which are left out.", "The remaining notes are on the crystal's structure and ground state.", "In our tests on five chlorides and bromides, the gap in r²SCAN with a U was up to 1.5 eV too narrow.", "With spin–orbit coupling a gap in r²SCAN+U+rVV10 is usually too narrow, so it needn't be nearer the real one than the gap without.", "r²SCAN+U+rVV10 can choose the wrong magnetic order, or give one to a crystal that really has none."], "caution": "Some of these results are doubtful; see the notes after them.", "values": {"electron_mass_mₑ": 0.77, "electron_masses_by_direction_mₑ": {"in the ab plane": 0.93, "along c": 0.58}, "electron_density_of_states_mass_mₑ": 3.1, "effective_density_of_conduction_states_at_300_K_per_cm3": 1.4e+20, "distance_to_the_next_conduction_band_of_its_spin_eV": 0.0, "hole_mass_mₑ": 6.8, "hole_masses_by_direction_mₑ": {"in the ab plane": 6.9, "along c": 6.6}, "hole_density_of_states_mass_mₑ": 7.2, "effective_density_of_valence_states_at_300_K_per_cm3": 4.9e+20, "distance_to_the_next_valence_band_of_its_spin_eV": 0.01}, "structure": {"cell": {"a": 7.361, "c": 7.405}, "sites": [["Tl", "1a", 0, 0, 0], ["V", "1d", "1/3", "2/3", 0.5], ["As", "1f", "2/3", "1/3", 0.5], ["I", "6l", 0.0021, 0.3688, 0.7229]], "relaxed_in": "r²SCAN+U+rVV10 (U = 1 eV on V)", "starting_structure": "a calculated one from the Alexandria database"}, "ground_state": {"method": "r²SCAN+U+rVV10", "program": "dft", "energy_above_hull_meV_per_atom": 49, "magnetic_order": "antiferromagnetic"}, "notes_on_the_results": {"notes": ["The magnetic cell is twice as large as the crystal's primitive cell. That folds the bands, so the next band can be the same one, brought from another wavevector.", "The remaining notes are on the crystal's structure and ground state.", "The spins lie 7.4 Å or more apart and hardly couple, so they would be paramagnetic at all but the lowest temperatures.", "The ground state's band edges weren't searched for again with spin–orbit coupling, so its gap with that may be too wide."], "on_the_method": {"known_error": "We have no test on magnets or on bands as narrow as its holes', whose masses depend strongly on the functional and the U, and whose real carriers often hop as small polarons."}}, "run_times": {"this_property": ["r²SCAN+U+rVV10 single point with band energies, 7 runs (18 atoms, 96 k-points, spin-polarised): from 72 s (bands at 2 k-points) to 10 min (bands at 320 k-points) on 16 vCPUs, summing to 32 min.", "BoltzTraP2, band interpolation and Boltzmann transport (18 atoms, 14 bands, 613 irreducible k-points): 19 s on 4 vCPUs (AMD EPYC).", "Together these used 8.6 vCPU-hours."]}}